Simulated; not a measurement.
{"formula": "Hf3Ru3SiP2", "space_group": "P-62m", "property": "Bader charges", "method": {"name": "r²SCAN, with Bader's analysis of the density", "program": "our DFT code", "known_error": "In our tests on over 100 crystals, our DFT code's and VASP's mean charges of an element differed by 0.01 e in the median, and by about 0.3 e at most, in perchlorates, where our DFT code's match a calculation with all the electrons."}, "notes": ["A Bader charge is not an oxidation state: in a salt it's usually smaller, and in an alloy it also counts how the atoms share the space.", "Our own script averages the atoms' charges, and gives any maximum of the density on a bond between two like atoms of a non-metal or metalloid to those atoms.", "Electrons between the atoms, as in an electride, count as an atom's unless the density has a maximum there.", "The values leave out spin–orbit coupling."], "values": {"mean_charges_e": {"Hf": 1.71, "Ru": -0.77, "Si": 0.01, "P": -1.41}, "mean_basin_volumes_Å3": {"Hf": 12.6, "Ru": 17.1, "Si": 12.3, "P": 17.1}}, "structure": {"cell": {"a": 6.437, "c": 3.779}, "sites": [["Hf", "3f", 0.4235, 0, 0], ["Ru", "3g", 0.752, 0, 0.5], ["Si", "1a", 0, 0, 0], ["P", "2d", "1/3", "2/3", 0.5]], "relaxed_in": "r²SCAN", "starting_structure": "a calculated one, made by putting other elements into a structure from the Materials Project or the Crystallography Open Database and relaxing it with the learned potential PET-OMat"}, "ground_state": {"method": "r²SCAN", "program": "our DFT code", "energy_above_hull_meV_per_atom": 0, "magnetic_order": "none"}, "run_times": {"this_property": ["Our DFT code, r²SCAN single point with Bader charges (9 atoms, 832 k-points): 43 s on 4 vCPUs (AMD EPYC)."]}}